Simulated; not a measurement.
{"formula": "InAs", "space_group": "F-43m", "property": "point defect", "of": {"defect": "Ge on In's site"}, "method": {"name": "HSE06 supercell at one k-point, with the atoms relaxed from where r²SCAN+rVV10 left them after a search in PBEsol, and corrected for its size, with r²SCAN+rVV10's changes of energy in a larger supercell of 128 atoms", "program": "VASP 6.6.1, with our DFT code for the band gap and the permittivities, and pydefect 0.10.1 for the correction", "known_error": "Twenty donors' levels were 0.13 eV from measured ones on average, but the eight deeper than 0.1 eV were 0.3 off and the worst 1.2; those tests had no larger supercell and no relaxation in the hybrid. This method failed a later check on impurities in Ge, which was that check's only host with a gap under 1 eV. It missed 9 of 19 measured levels, and we allowed at most a fifth. With each missed one put at a band edge, it was off by 31% of the gap on average, and a guess of mid-gap by 24%. That leaves out 11 more, which it hadn't settled or hadn't been run for."}, "notes": ["Charges from +1 to −1 were calculated, in a supercell of 54 atoms whose images lie 12.9 Å apart. There, at one mean-value k-point, away from Γ, VASP relaxed nine defect structures with PBEsol, and then, with r²SCAN+rVV10, the best at each charge that the defect held. A relaxation stops, often at its first step in the second functional, once it is predicted to gain under 4 meV more in the first or 8 meV in the second, and that gain is counted. One that runs out of steps may have up to 50 meV left. The size correction (after Kumagai and Oba) uses a static permittivity of 14.9, from our DFT code's perturbation theory with r²SCAN. That functional gives this crystal a direct gap of only 0.15 eV, so the permittivity is a rough one, from a coarse k-mesh that avoids the points of high symmetry.", "A shallow level's depth isn't the hybrid's own, since the model takes its mass and permittivity from the study in r²SCAN."], "caution": "Some of these results are doubtful; see the notes after them.", "structure": {"cell": {"a": 6.082}, "sites": [["In", "4a", 0, 0, 0], ["As", "4c", 0.25, 0.25, 0.25]], "relaxed_in": "r²SCAN+rVV10", "starting_structure": "a measured one from the Crystallography Open Database"}, "values": {"host_band_gap_eV": 0.43, "stable_charges": [1, 0], "transition_levels": [{"charges": "+1/0", "above_valence_band_eV": 0.43, "below_conduction_band_eV": 0.0, "kind": "shallow donor"}]}, "ground_state": {"method": "r²SCAN+rVV10", "program": "our DFT code", "energy_above_hull_meV_per_atom": 0, "magnetic_order": "none"}, "notes_on_the_results": {"notes": ["VASP then relaxed the perfect cell and three of the defect's structures in HSE06, on the same lattice but without dispersion forces. The perfect cell's atoms hardly moved. The valence-band top is the perfect cell's highest level, moved by r²SCAN's step from its k-point to the true top, and the gap of 0.4 eV is HSE06's by our DFT code.", "With r²SCAN+rVV10, VASP also relaxed the states that are stable or nearly so in a larger supercell, of 128 atoms whose images lie 17.2 Å apart, and corrected them likewise. That changed their energies by −0.06 eV at +1. HSE06 wasn't run in that cell, and its energies at those charges are given the same changes.", "As the Fermi level rises through the gap, the defect's charge goes from +1 to 0. (+1/0) is shallow: no deeper state of its electron was found, and a hydrogen-like model with a calculated band mass of 0.046 free-electron masses binds it by under 0.01 eV. No negative state was found to be stable in the gap.", "Counting from the valence-band top, the study from r²SCAN+rVV10's energies, in the same gap, has (+1/0) shallow, under 0.01 eV from the conduction-band bottom by a hydrogen-like model.", "At a charge of +1, it has 4 As at 2.50 Å, where In had 4 As at 2.63 Å.", "The defect's own relaxation in HSE06 gained 0.00 eV at +1, 0.01 eV at 0 and 0.00 eV at −1.", "With so narrow a gap in r²SCAN the bands are far from parabolic, so the band mass is rough, and so is a shallow level's depth. Only the nearest neighbours are listed, so longer bonds may be left out.", "The functionals r²SCAN+rVV10, HSE06 and DD-RSH-CAM agree that this defect can turn positive (a donor level), and that it is stable at a charge of +1 and 0. A level counts here however deep it is, and needn't dope the crystal. The one level that can be compared is (+1/0): r²SCAN+rVV10, HSE06 and DD-RSH-CAM make it shallow by the same hydrogen-like model, and differ by 2% of the gap. These results aren't independent: each hybrid starts from r²SCAN+rVV10's structures and spins and tries no other charge, and r²SCAN+rVV10 takes HSE06's band edges.", "Across a series of dopants on In's site in this crystal, r²SCAN+rVV10 and HSE06 only partly agree on the trend of the levels that both give as values. Among 14 dopants, 27 pairs of those levels have the same charges and lie at least 5% of the gap apart in some functional, and both put 20 of these pairs in the same order. That leaves out any level that one of them doesn't settle, on which they may agree less. On whether a dopant can turn positive, negative, both or neither anywhere in the gap, they agree for 20 of the 21 whose stable charges both give. DD-RSH-CAM has too few of those levels to be compared.", "The remaining notes are on the crystal's structure and ground state.", "In r²SCAN+rVV10, a gap as narrow as this crystal's is often half the real one, or less."]}, "run_times": {"this_property": ["Our DFT code, r²SCAN single point, 2 runs (2 atoms): 2 s (6×6×6 k-mesh) and 6 s (9×9×9 k-mesh) on 4 vCPUs (AMD EPYC 9R45).", "Our DFT code, r²SCAN single point with band energies, 4 runs (2 atoms, 7×7×7 k-mesh): from 3 s (bands at 2 k-points) to 5 s (bands at 4 k-points) on 4 vCPUs, summing to 16 s.", "Our DFT code, HSE06 single point with band energies, 2 runs (2 atoms, 7×7×7 k-mesh): 5 s (bands at 1 k-point) and 17 s (bands at 2 k-points) on 16 vCPUs (AMD EPYC).", "Our DFT code, r²SCAN DFPT permittivity and Born charges with their ground state (2 atoms, 5×5×5 k-mesh): 16 s on 4 vCPUs (Intel Xeon Platinum 8488C).", "Our DFT code, r²SCAN DFPT Γ-point phonons with their ground state (2 atoms, 5×5×5 k-mesh): 31 s on 4 vCPUs (Intel Xeon Platinum 8259CL).", "pydefect, finite-size charge corrections, 14 runs: 2 to 4 s each on 4 vCPUs (AMD EPYC), summing to 39 s.", "Its runs, timed or not, include those on the perfect crystal, and the semilocal search for the defect's structures."]}}